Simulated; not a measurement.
{"series": "Displacing an atom A, bonded to 4 X, in crystals AX of the wurtzite structure, with the kick's direction fixed (about 3° off [1 0 −1 0], 59° from pointing at a bonded neighbour)", "what_changes": "the crystal", "about": "These values are gathered from the members' own records, and the series may have further members that aren't given here. A pair of members is compared in the methods that have both. The methods disagree on it if two put it in opposite orders, each by more than any stated margin, and it's otherwise too close to tell if one is within that margin. Signs are counted likewise. A percentage is null where the mean size is within the margin. Agreement between methods doesn't show that they're right.", "quantities": [{"quantity": "the threshold displacement energy for any lasting damage, in eV", "methods_and_checks": ["Molecular dynamics in r²SCAN, in VASP, from rest, in cells of about 140 to 200 atoms. The damage may be among any of the crystal's elements, and not only the struck one. In tetrahedral semiconductors this method passed its check against measurements. It sets r²SCAN's least threshold for a vacancy and an interstitial, over 10 to 16 directions, against one study's least threshold for each atom, as measured by irradiation with electrons: Si in Si, 10.4 against 12.9 eV (−19%, Loferski and Rappaport, Phys. Rev. 111, 432 (1958)); Ge in Ge, 9.52 against 14.5 eV (−34%, Loferski and Rappaport, Phys. Rev. 111, 432 (1958)); C in diamond, 31.1 against 35 eV (−11%, Phys. Rev. B 14, 3690 (1976)); C in SiC (3C), 18 against 21 eV (−14%, Limoge, C. R. Physique 9, 370 (2008)); As in GaAs, 10.4 against 10 eV (+4%, Barry et al., IEEE Trans. Nucl. Sci. 37, 1726 (1990)); P in InP, 10.4 against 8 eV (+30%, Massarani and Bourgoin, Phys. Rev. B 34, 2470 (1986)); Ga in GaN, 23.7 against 19 eV (+25%, IEEE Trans. Nucl. Sci. (2002)). The median error is 19%, against a pass mark of 25%. Of the 13 pairs whose measured values differ by a factor of 1.5 or more, 11 are in the right order, against a mark of 80%, and the error in their log ratios is 32% of those ratios' size, against a mark of 50%. Our rule for an empty site was changed after InP's first results had been seen. That is 7 of the 14 atoms that were planned, and the rest were left out for their cost and their little use in chips. Indium in InP wasn't among them, as its two measurements disagree (3 to 4 eV, and 6.7), but our 10.4 eV is at least 55% over both, and with 6.7 the pairs' order would just miss its mark. Our damage may be among any element and has to last only a picosecond or less, whereas a measurement is put down to one element, and sees only defects that last far longer."], "members": [{"member": "Al in AlN", "r²SCAN": 93.0}, {"member": "Ga in GaN", "r²SCAN": 49.1}]}, {"quantity": "the threshold displacement energy for a vacancy and an interstitial, in eV", "methods_and_checks": ["Molecular dynamics in r²SCAN, in VASP, from rest, in cells of about 140 to 200 atoms. The damage may be among any of the crystal's elements, and not only the struck one. In tetrahedral semiconductors this method passed its check against measurements. It sets r²SCAN's least threshold for a vacancy and an interstitial, over 10 to 16 directions, against one study's least threshold for each atom, as measured by irradiation with electrons: Si in Si, 10.4 against 12.9 eV (−19%, Loferski and Rappaport, Phys. Rev. 111, 432 (1958)); Ge in Ge, 9.52 against 14.5 eV (−34%, Loferski and Rappaport, Phys. Rev. 111, 432 (1958)); C in diamond, 31.1 against 35 eV (−11%, Phys. Rev. B 14, 3690 (1976)); C in SiC (3C), 18 against 21 eV (−14%, Limoge, C. R. Physique 9, 370 (2008)); As in GaAs, 10.4 against 10 eV (+4%, Barry et al., IEEE Trans. Nucl. Sci. 37, 1726 (1990)); P in InP, 10.4 against 8 eV (+30%, Massarani and Bourgoin, Phys. Rev. B 34, 2470 (1986)); Ga in GaN, 23.7 against 19 eV (+25%, IEEE Trans. Nucl. Sci. (2002)). The median error is 19%, against a pass mark of 25%. Of the 13 pairs whose measured values differ by a factor of 1.5 or more, 11 are in the right order, against a mark of 80%, and the error in their log ratios is 32% of those ratios' size, against a mark of 50%. Our rule for an empty site was changed after InP's first results had been seen. That is 7 of the 14 atoms that were planned, and the rest were left out for their cost and their little use in chips. Indium in InP wasn't among them, as its two measurements disagree (3 to 4 eV, and 6.7), but our 10.4 eV is at least 55% over both, and with 6.7 the pairs' order would just miss its mark. Our damage may be among any element and has to last only a picosecond or less, whereas a measurement is put down to one element, and sees only defects that last far longer."], "members": [{"member": "Al in AlN", "r²SCAN": 93.0}, {"member": "Ga in GaN", "r²SCAN": 49.1}]}, {"quantity": "the energy stored in the relaxed damage that the weakest damaging kick leaves, in eV", "methods_and_checks": ["Single points in VASP, without spin, on the damage that r²SCAN's molecular dynamics left, relaxed in r²SCAN. The members' damage may be of different kinds. These energies haven't been checked against measurements."], "members": [{"member": "Al in AlN", "r²SCAN": 11.48, "PBEsol": 10.87, "RPBE": 11.12, "HSE06": 11.37}, {"member": "Ga in GaN", "r²SCAN": 16.42, "PBEsol": 15.26, "RPBE": 16.0, "HSE06": 16.48}], "agreement": {"margin": 0.2, "all methods": {"on_each_member's_sign": {"agree": 2, "disagree": 0}, "on_each_pair's_order": {"agree": 1, "disagree": 0}}, "PBEsol against r²SCAN": {"on_each_member's_sign": {"agree": 2, "disagree": 0}, "on_each_pair's_order": {"agree": 1, "disagree": 0}, "mean_difference": -0.885, "mean_absolute_difference_as_percent_of_the_mean_size": 6.3, "mean_absolute_difference_in_changes_between_members_as_percent_of_their_mean_size": 11.1}, "RPBE against r²SCAN": {"on_each_member's_sign": {"agree": 2, "disagree": 0}, "on_each_pair's_order": {"agree": 1, "disagree": 0}, "mean_difference": -0.39, "mean_absolute_difference_as_percent_of_the_mean_size": 2.8, "mean_absolute_difference_in_changes_between_members_as_percent_of_their_mean_size": 1.2}, "HSE06 against r²SCAN": {"on_each_member's_sign": {"agree": 2, "disagree": 0}, "on_each_pair's_order": {"agree": 1, "disagree": 0}, "mean_difference": -0.025, "mean_absolute_difference_as_percent_of_the_mean_size": 0.6, "mean_absolute_difference_in_changes_between_members_as_percent_of_their_mean_size": 3.4}}}]}